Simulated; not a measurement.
{"formula": "Mn(SO4)F", "space_group": "P-1", "property": "relaxed structure and formation energy", "method": {"name": "r²SCAN+U (U = 1.7 eV on Mn)", "program": "dft", "known_error": "On oxides and halides with a U in our tests, it missed measured formation enthalpies by 0.03 eV per atom and volumes by 1% on average. Its competing phases and elements may have used any of our builds. Put on one zero, their energies agreed within 0.13 meV per atom in nine of ten, but about one magnetic run in fifty ended in another state."}, "notes": ["A learned potential took the relaxation's first steps, and DFT finished it. No distortion of lower symmetry was looked for, except any that an order of spins or orbitals brings, so the crystal may be unstable against one.", "The hull is built from a list of measured and predicted phases of these elements, in the same method. Most of those were relaxed by a learned potential and then loosely by DFT, which in a few left the potential's cell as it was.", "The energies of the metals with a U, and of O₂, F₂ and Cl₂, each have a shift that is fitted to measured formation enthalpies.", "In our tests on fluorides of Cr and Co, the method favoured the metal's higher valence by about 0.2 eV per metal atom, which bears on the energy above the hull.", "A label such as Mn1 counts that element's sites, in the structure's order.", "In our tests on oxides, the gap in r²SCAN with a U missed measured ones by 0.5 eV on average, and was about as often too wide as too narrow.", "r²SCAN+U can choose the wrong magnetic order, or give one to a crystal that really has none."], "caution": "Some of these results are doubtful; see the notes after them.", "structure": {"cell": {"a": 5.035, "b": 5.305, "c": 7.36, "alpha": 110.17, "beta": 109.55, "gamma": 92.02}, "sites": [["Mn", "1a", 0, 0, 0], ["Mn", "1h", 0.5, 0.5, 0.5], ["S", "2i", 0.1357, 0.4305, 0.7559], ["O", "2i", 0.1595, 0.2888, 0.8954], ["O", "2i", 0.1511, 0.6536, 0.4141], ["O", "2i", 0.2023, 0.73, 0.8685], ["O", "2i", 0.354, 0.3525, 0.6594], ["F", "2i", 0.3161, 0.1382, 0.2426]], "relaxed_in": "r²SCAN+U (U = 1.7 eV on Mn)", "before_relaxation": {"source": "a guess, made by putting other elements into another crystal's structure, and relaxing or resizing it with learned potentials", "space_group": "P-1", "cell": {"a": 4.962, "b": 5.223, "c": 7.191, "alpha": 108.55, "beta": 109.71, "gamma": 90.5}, "sites": [["Mn", "1a", 0, 0, 0], ["Mn", "1h", 0.5, 0.5, 0.5], ["S", "2i", 0.129, 0.365, 0.7413], ["O", "2i", 0.1357, 0.1395, 0.8216], ["O", "2i", 0.1528, 0.6693, 0.4305], ["O", "2i", 0.1903, 0.6287, 0.9042], ["O", "2i", 0.3549, 0.3203, 0.6455], ["F", "2i", 0.3293, 0.1679, 0.2281]]}}, "values": {"formation_energy_eV_per_atom": -1.893, "energy_above_hull_meV_per_atom": 0, "band_gap_eV": 1.37, "gap_is_direct": false, "least_direct_gap_eV": 1.43, "density_g_per_cm3": 3.29, "volume_Å3_per_atom": 12.24, "magnetic_order": "ferromagnetic", "kind_of_order_is_decided_in_this_method": true, "net_moment_μB_per_formula_unit": 4.0, "dimensions_of_bonding": 3, "is_polar": false, "nearest_neighbours_Å": {"S–O": 1.45, "Mn–F": 1.84, "Mn–O": 1.92}, "neighbours": {"Mn1": "2 F at 1.84 Å and 4 O (2 at 1.96 and 2 at 2.17 Å) [MnF₂O₄ octahedron, uneven bonds]", "Mn2": "4 O (2 at 1.92 and 2 at 1.97 Å) and 2 F at 2.08 Å [MnO₄F₂ octahedron]", "S": "4 O (1 at 1.45, 1 at 1.48 and 2 at 1.49 Å)", "O1, O2 and O3": "1 S at 1.45 to 1.49 Å and 1 Mn at 1.96 to 2.17 Å (S–O–Mn 134 to 154°)", "O4": "1 S at 1.49 Å and 1 Mn at 1.92 Å (S–O–Mn 132°)", "F": "2 Mn at 1.84 and 2.08 Å (140° apart)"}, "shortest_distances_of_other_pairs_Å": {"Mn–Mn": 3.68}, "lowest_mixture_of_other_formulas": [{"formula": "Mn2(SO4)3", "space_group": "P2_1/c", "share_of_atoms": 0.809, "formation_energy_eV_per_atom": -1.668, "structure_is_from": "the Materials Project"}, {"formula": "MnF3", "space_group": "C2/c", "share_of_atoms": 0.191, "formation_energy_eV_per_atom": -2.774, "structure_is_from": "the Materials Project"}], "energy_above_that_mixture_meV_per_atom": -14}, "notes_on_the_results": {"notes": ["The crystal's relaxation moved far from the starting structure.", "Through its 4 O and 2 F, each Mn shares corners with 2 Mn (Mn–F–Mn 140°) and 4 S. Through its 4 O, S shares corners with 4 Mn.", "The formation energy is relative to Mn's fitted energy, orthorhombic S₈, O₂'s fitted energy and F₂'s fitted energy.", "Occupations of the d shells' natural orbitals, out of 1 for each spin, with U = 1.7 eV on Mn: Mn1, majority 0.99 × 3, 0.98, 0.41 and minority 0.21, 0.12, 0.08, 0.07, 0.05; Mn2, majority 0.99 × 3, 0.97, 0.44 and minority 0.21, 0.12, 0.08, 0.06, 0.05.", "The electrons with a U may settle in several states, and this is the lowest that a search found in this cell.", "The band gap is indirect, from a point near k = (0.1, −0.02, 0.24) to a point near k = (−0.54, 0.31, 0.23). Both edges of the gap belong to the majority spin. The least direct gap within one spin lies at a point near k = (0.54, 0.39, −0.4). Here k is in the reciprocal axes of the conventional cell."]}, "run_times": {"relaxation_and_ground_state": ["The learned potential PET-OMat, first guess at the structure, which DFT may not use (14 atoms): 12 s on 4 vCPUs (Intel Xeon).", "r²SCAN+U single point, 28 runs (spin-polarised): from 6 s (14 atoms, 80 k-points, light settings) to 81 s (56 atoms, 96 k-points) on 16 vCPUs (AMD EPYC), summing to 8.9 min.", "r²SCAN+U single point, 2 runs (14 atoms, 36 k-points, spin-polarised, light settings): 14 s each on 4 vCPUs (AMD EPYC).", "r²SCAN+U search for the lowest filling of the orbitals, 2 runs (14 atoms, 18 k-points, spin-polarised, light settings): 10 to 17 s each on 4 vCPUs (AMD EPYC).", "r²SCAN+U relaxation, 3 runs (spin-polarised): from 26 s (28 atoms, 30 k-points, 8 steps) to 50 s (14 atoms, 72 k-points, 24 steps) on 16 vCPUs (AMD EPYC), summing to 1.7 min.", "r²SCAN+U single point with band energies, 3 runs (14 atoms, 384 k-points, spin-polarised): from 25 s (bands at 30 k-points) to 37 s (bands at 204 k-points) on 16 vCPUs (AMD EPYC), summing to 92 s.", "Together these used 3.3 vCPU-hours."]}}